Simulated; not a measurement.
{"formula": "Ca2ZnGe2O7", "space_group": "P-42_1m", "property": "piezoelectric response", "method": {"name": "r²SCAN, from the Berry phases and stresses of strained cells, the Born charges and the vibrations at Γ, at 0 K", "program": "dft", "known_error": "In our tests of r²SCAN on three crystals like wurtzite, d₃₃ was 2 to 20% from the measured one, and a soft crystal's coefficients, or those whose electrons' and atoms' parts largely cancel, can be much further off."}, "notes": ["The remaining notes are on the crystal's structure and ground state.", "The gap in r²SCAN is typically 20 to 30% too narrow, by our tests."], "values": {"largest_longitudinal_e_C_per_m2": null, "largest_longitudinal_d_pC_per_N": null, "largest_shear_d_pC_per_N": null, "size_of_hydrostatic_d_pC_per_N": null, "largest_longitudinal_g_mV_m_per_N": null, "largest_thickness_coupling_k2_percent": null, "largest_shear_thickness_coupling_k2_percent": null, "largest_clamped_film_e31f_C_per_m2": null, "largest_harvesting_figure_GPa": null, "e_C_per_m2": null, "d_pC_per_N": null}, "structure": {"cell": {"a": 7.959, "c": 5.155}, "sites": [["Ca", "4e", 0.1661, 0.6661, 0.4917], ["Zn", "2a", 0, 0, 0], ["Ge", "4e", 0.3549, 0.8549, 0.0568], ["O", "2c", 0, 0.5, 0.7985], ["O", "4e", 0.3604, 0.8604, 0.7234], ["O", "8f", 0.0864, 0.1732, 0.7747]], "relaxed_in": "r²SCAN", "starting_structure": "a measured one from the Crystallography Open Database"}, "ground_state": {"method": "r²SCAN", "program": "dft", "energy_above_hull_meV_per_atom": 29, "magnetic_order": "none"}, "notes_on_the_results": {"notes": ["No reliable coefficients were found. A vibration at Γ is imaginary, at 71i cm⁻¹, so in r²SCAN the crystal would distort, unless zero-point motion or heat holds it. The response to a strain is given only at a minimum. That vibration's kinetic energy is 48% Ca and 47% O. Moving the atoms along the vibration at 71i cm⁻¹ would lower the space group to P-4."]}, "run_times": {"this_property": ["r²SCAN DFPT Γ-point phonons, permittivity and Born charges with their ground state (24 atoms, 24 k-points, further k-points of its own for the field's response): 64 s on 16 vCPUs (AMD EPYC)."]}}